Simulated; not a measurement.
{"material": "amorphous Ti₈₄Te₁₆ oxide", "family": "optical oxide films and glasses", "design": {"base": "Ti", "second": "Te", "second_percent": 16, "third": null, "third_percent": 0, "fourth": null, "fourth_percent": 0}, "nominal_atomic_percent": {"O": 66.67, "Te": 5.33, "Ti": 28.0}, "method": "One cell of this glass, which learned potentials quenched from the melt and DFT then relaxed. One cell's values scatter about the glass's. Springs kept the hot anions from pairing. So fast a quench leaves more disorder than a real glass has, and the composition may really crystallise or unmix. VASP then calculated the cells in r²SCAN+rVV10 at one k-point, without spin. A learned potential proposes how the ions follow a strain or a field, and directions in which it slides are pinned. That can leave one cell's modulus a fifth too high. The moduli are Voigt's averages, an upper bound. Neighbours are counted within 1.32 times the cation's usual distance to its three nearest anions, and their means are over the cations. The mean bond length averages each kind of bond's median. The formation energy is from the elements' crystals and molecules, with no correction. The electrons' responses are plain r²SCAN's. The spectrum is of independent electrons on a finer mesh, with the empty bands raised by HSE06's shift. Tauc's line is fitted where α is 30,000 to 200,000 per cm, and no gap is given where it ends well below the cells' lowest transitions. The index is at 633 nm, from ε∞ in a finite field, with that spectrum's dispersion.", "check_against_measurements": {"summary": "Against measurements on dense films and bulk glasses of oxides and oxynitrides, this method's mean error, and its root-mean-square error in a change, were: density 1% low and 5% (45 cases); Young's modulus 18% low and 21% (29 cases); index 1% high and 3% (34 cases); dielectric constant κ 3% low and 37% (76 cases); Tauc gap 13% low and 23% (31 cases, and 1 with no value). Over amorphous materials of all sorts, they were 1% high and 2% for 50 bond lengths, and 1% high and 13% for 53 coordination numbers. No formation energy or thermal conductivity was compared.", "properties": {"density": {"bar": "met", "least_change_taken_as_resolved": "12%"}, "Young's modulus": {"bar": "missed, with an error in a change of 21% (23% among films), against a bar of 11% and 64% for predicting no change", "least_change_taken_as_resolved": "26%"}, "refractive index": {"bar": "missed, with an error in a change of 4.1% among films, against a bar of 3.5% and 19% for predicting no change", "least_change_taken_as_resolved": "7%"}, "dielectric constant κ": {"bar": "missed, with an error in a change of 37% (45% among films), against a bar of 15% and 90% for predicting no change", "least_change_taken_as_resolved": "57%"}, "Tauc gap": {"bar": "missed, with an error in a change of 23%, against a bar of 9% and 39% for predicting no change", "least_change_taken_as_resolved": "26%"}, "mean bond length": {"bar": "missed, with an error in a change of 2.7% among films, against a bar of 2% and 22% for predicting no change", "least_change_taken_as_resolved": "4%"}, "mean coordination number": {"bar": "missed, with an error in a change of 13% (15% among films), against a bar of 10% and 69% for predicting no change", "least_change_taken_as_resolved": "17%"}}}, "atoms_in_the_cell": {"O": 66, "Te": 5, "Ti": 28}, "density_g_per_cm3": 4.259, "youngs_modulus_gpa": 100.249, "mean_coordination": 5.485, "mean_bond_length_angstrom": 1.948, "formation_energy_ev_per_atom": -2.955, "static_dielectric_constant": 27.291, "refractive_index": 2.401, "tauc_gap_ev": 3.859, "bulk_modulus_gpa": 81.981, "shear_modulus_gpa": 38.671, "electronic_dielectric_constant": 5.401, "hse06_gap_between_levels_at_gamma_ev": 3.899, "failures": [], "structure_from_the_learned_potential": {"cubic_cell_side_angstrom": 10.57, "positions_angstrom": {"O": [[10.526, 4.861, 9.38], [6.171, 2.297, 8.004], [3.02, 0.448, 7.1], [0.919, 5.401, 1.116], [1.678, 4.382, 3.717], [9.994, 8.516, 4.429], [3.843, 8.045, 4.919], [4.964, 0.734, 10.566], [8.965, 6.808, 10.132], [5.59, 10.456, 8.163], [7.878, 2.062, 3.322], [10.515, 6.031, 6.657], [1.14, 1.85, 2.304], [8.188, 0.345, 8.472], [1.126, 2.97, 8.302], [4.459, 6.127, 2.972], [10.17, 7.584, 1.647], [6.954, 7.068, 1.036], [1.475, 9.839, 8.884], [3.621, 2.207, 8.882], [4.434, 3.311, 4.029], [3.545, 0.47, 2.708], [8.267, 9.208, 2.42], [4.591, 8.812, 1.779], [1.861, 9.703, 4.586], [7.658, 10.042, 5.055], [6.329, 8.25, 6.601], [4.926, 3.888, 10.102], [10.543, 1.119, 9.551], [1.585, 8.379, 6.779], [0.135, 0.739, 7.094], [8.157, 4.463, 0.977], [2.751, 3.511, 1.194], [3.96, 2.963, 6.616], [9.534, 8.677, 7.33], [7.56, 1.983, 0.12], [10.025, 0.667, 4.311], [4.075, 8.41, 9.834], [6.368, 6.263, 5.075], [4.775, 10.207, 5.604], [6.963, 9.692, 0.046], [1.58, 4.297, 6.247], [2.37, 7.551, 2.554], [7.437, 3.955, 5.889], [10.343, 2.892, 0.584], [1.151, 6.797, 4.538], [3.738, 5.334, 5.262], [5.198, 2.198, 1.847], [9.907, 3.301, 5.371], [9.195, 5.629, 4.436], [0.93, 9.95, 2.116], [6.701, 4.102, 3.324], [6.572, 7.31, 8.761], [2.225, 1.196, 10.565], [1.903, 7.859, 0.142], [6.255, 0.228, 3.083], [9.759, 3.677, 2.827], [5.988, 1.739, 5.496], [8.656, 3.26, 8.239], [1.955, 1.862, 4.861], [9.632, 9.341, 10.223], [9.301, 0.859, 1.685], [5.612, 5.205, 7.539], [2.978, 5.04, 8.441], [1.119, 6.85, 8.785], [3.821, 8.335, 7.498]], "Te": [[7.376, 5.713, 10.369], [6.994, 6.336, 6.928], [7.699, 2.318, 6.81], [6.07, 9.014, 4.791], [3.613, 7.384, 1.004]], "Ti": [[8.638, 2.706, 1.497], [1.94, 1.201, 8.733], [6.776, 0.7, 9.686], [2.968, 3.53, 5.179], [10.542, 7.863, 6.088], [8.475, 4.037, 4.148], [5.924, 2.228, 3.486], [2.322, 8.291, 8.776], [0.288, 6.598, 0.002], [1.135, 3.791, 2.012], [3.945, 2.488, 0.275], [5.316, 5.087, 4.123], [8.321, 8.53, 0.744], [10.134, 3.029, 9.257], [4.434, 3.968, 8.335], [8.425, 0.142, 3.441], [4.815, 1.209, 6.898], [0.33, 5.09, 5.016], [1.922, 0.524, 3.358], [5.342, 8.664, 8.46], [0.213, 1.654, 5.569], [2.965, 9.414, 6.004], [9.791, 10.093, 8.516], [0.545, 8.259, 2.999], [3.027, 6.694, 4.162], [1.209, 5.075, 7.979], [0.385, 0.825, 0.883], [5.028, 0.036, 1.7]]}}, "structure_relaxed_by_dft": {"cubic_cell_side_angstrom": 10.576, "positions_angstrom": {"O": [[10.526, 4.863, 9.384], [6.162, 2.315, 7.991], [3.013, 0.453, 7.102], [0.918, 5.427, 1.123], [1.667, 4.371, 3.72], [9.997, 8.508, 4.413], [3.83, 8.044, 4.921], [4.974, 0.735, 10.574], [8.971, 6.793, 10.109], [5.585, 10.474, 8.168], [7.885, 2.047, 3.325], [10.546, 6.032, 6.668], [1.157, 1.855, 2.314], [8.186, 0.369, 8.471], [1.13, 2.97, 8.332], [4.452, 6.124, 2.971], [10.153, 7.605, 1.624], [7.005, 7.056, 1.051], [1.454, 9.856, 8.88], [3.615, 2.205, 8.891], [4.421, 3.315, 4.02], [3.534, 0.467, 2.751], [8.278, 9.237, 2.419], [4.539, 8.841, 1.74], [1.839, 9.698, 4.601], [7.674, 10.085, 5.071], [6.326, 8.27, 6.592], [4.957, 3.876, 10.097], [10.526, 1.125, 9.577], [1.588, 8.383, 6.787], [0.146, 0.781, 7.129], [8.206, 4.481, 0.985], [2.737, 3.514, 1.16], [3.963, 2.954, 6.612], [9.56, 8.706, 7.319], [7.576, 1.98, 0.137], [10.069, 0.678, 4.319], [4.059, 8.398, 9.826], [6.354, 6.259, 5.1], [4.783, 10.207, 5.609], [6.987, 9.692, 0.034], [1.574, 4.263, 6.256], [2.361, 7.563, 2.552], [7.465, 3.938, 5.893], [10.378, 2.903, 0.596], [1.144, 6.784, 4.536], [3.724, 5.336, 5.262], [5.168, 2.182, 1.866], [9.92, 3.307, 5.367], [9.206, 5.638, 4.447], [0.932, 9.958, 2.115], [6.701, 4.084, 3.35], [6.539, 7.307, 8.754], [2.219, 1.172, 10.575], [1.885, 7.915, 0.153], [6.236, 0.216, 3.1], [9.763, 3.667, 2.836], [5.972, 1.754, 5.477], [8.658, 3.252, 8.241], [1.966, 1.854, 4.87], [9.625, 9.319, 10.203], [9.336, 0.876, 1.7], [5.626, 5.206, 7.534], [2.991, 5.002, 8.434], [1.154, 6.829, 8.796], [3.81, 8.35, 7.501]], "Te": [[7.402, 5.693, 10.396], [6.986, 6.367, 6.938], [7.707, 2.318, 6.828], [6.108, 9.063, 4.783], [3.579, 7.402, 0.989]], "Ti": [[8.658, 2.676, 1.512], [1.935, 1.199, 8.717], [6.775, 0.685, 9.708], [2.977, 3.525, 5.176], [10.552, 7.868, 6.085], [8.473, 4.052, 4.162], [5.925, 2.225, 3.51], [2.317, 8.306, 8.781], [0.279, 6.6, 10.556], [1.124, 3.796, 1.999], [3.958, 2.501, 0.267], [5.303, 5.097, 4.134], [8.343, 8.516, 0.757], [10.135, 3.031, 9.282], [4.462, 3.951, 8.322], [8.471, 0.165, 3.433], [4.809, 1.199, 6.898], [0.335, 5.077, 5.026], [1.905, 0.516, 3.382], [5.34, 8.672, 8.455], [0.233, 1.681, 5.587], [2.972, 9.402, 5.997], [9.795, 10.114, 8.524], [0.539, 8.259, 2.984], [3.017, 6.699, 4.156], [1.221, 5.056, 7.986], [0.451, 0.835, 0.88], [5.006, 0.051, 1.713]]}}, "run_times": ["melt and quench on the learned potential PET-MAD-S 1.6 (with VASP's single points, to correct its pressure), 6 runs (99 to 102 atoms): 6,008 to 6,416 s each on 4 vCPUs (AMD EPYC).", "r²SCAN+rVV10 relaxation in VASP, 6 runs (99 to 102 atoms): 1,120 to 1,719 s each on 16 vCPUs (AMD EPYC, Intel Xeon).", "r²SCAN response to a field in VASP, 4 runs (99 to 102 atoms): 1,693 to 2,432 s each on 16 vCPUs (AMD EPYC).", "r²SCAN+rVV10 force constants in VASP, 4 runs (99 to 102 atoms): 507 to 898 s each on 16 vCPUs (AMD EPYC).", "r²SCAN+rVV10 elastic constants in VASP, 6 runs (99 to 102 atoms): 901 to 1,872 s each on 16 vCPUs (AMD EPYC).", "HSE06 levels in VASP, 4 runs (99 to 102 atoms): 184 to 303 s each on 16 vCPUs (AMD EPYC, Intel Xeon).", "r²SCAN optical spectrum in VASP, 4 runs (99 to 102 atoms): 750 to 967 s each on 16 vCPUs (AMD EPYC)."]}